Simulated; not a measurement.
{"formula": "ThRuIn", "space_group": "C2/m", "property": "plasma frequency and Fermi velocity", "method": {"name": "r²SCAN", "program": "The DFT code and BoltzTraP2 26.3.1", "known_error": "In our tests on 28 metals, its plasma frequencies missed the measured ones by 13% in the median and were mostly too high, most of all in the magnets Fe and FeSn, at 1.7 and 2.6 times the measured."}, "notes": ["BoltzTraP2 interpolated the bands from 3660 irreducible k-points. The sums over the Fermi surface are at 300 K, without spin–orbit coupling. The plasma frequency is Drude's, unscreened. All electrons are taken to have one mean free path λ, which isn't calculated. Correlations that make electrons heavier are left out."], "values": {"plasma_frequency_eV": 2.83, "rms_fermi_velocity_1e5_m_per_s": 4.14, "resistivity_times_mean_free_path_1e-16_ohm_m2": 27.7, "lowest_plasma_frequency_eV": 2.49, "highest_plasma_frequency_eV": 3.33, "resistivity_times_mean_free_path_along_best_axis_1e-16_ohm_m2": 21.1, "resistivity_times_mean_free_path_along_worst_axis_1e-16_ohm_m2": 35.2}, "structure": {"cell": {"a": 11.604, "b": 4.846, "c": 5.089, "beta": 102.88}, "sites": [["Th", "4i", 0.1347, 0, 0.3138], ["Ru", "4i", 0.1952, 0, 0.8361], ["In", "4i", 0.4189, 0, 0.2041]], "relaxed_in": "r²SCAN", "starting_structure": "a calculated one from the Open Quantum Materials Database"}, "ground_state": {"method": "r²SCAN", "program": "dft", "energy_above_hull_meV_per_atom": 0, "magnetic_order": "none"}, "notes_on_the_results": {"notes": ["The plasma frequency is 3.33 eV at 4° from c, 2.61 along b and 2.49 at 4° from the normal to the bc plane, with a root mean square of 2.83. On their own k-mesh, these sums have 0.42 states per eV and atom at the Fermi level.", "The resistivity times λ is 21.1 × 10⁻¹⁶ Ω m² at 2° from c, 30.8 along b and 35.2 at 2° from the normal to the bc plane, with a harmonic mean of 27.7."]}, "run_times": {"this_property": ["r²SCAN single point with band energies, 8 runs (6 atoms, 360 k-points): from 12 s (bands at 320 k-points) to 48 s (bands at 1,830 k-points) on 16 vCPUs (Intel Xeon), summing to 3.3 min.", "BoltzTraP2, band interpolation and Boltzmann transport, 3 runs (6 atoms, 4 bands): from 3 s (152 irreducible k-points) to 6 s (1,146 irreducible k-points) on 4 vCPUs (Intel Xeon), summing to 13 s.", "BoltzTraP2, band interpolation and Boltzmann transport (6 atoms, 4 bands, 3,660 irreducible k-points): 53 s on 32 vCPUs (AMD EPYC).", "Together these used 81 vCPU-minutes."]}}